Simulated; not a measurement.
{"formula": "La5Mg2", "space_group": "C2/m", "property": "magnetic moments under pressure", "method": {"name": "r²SCAN, from cells of slightly less and more volume with the shape and atoms relaxed, at 0 K", "program": "dft", "known_error": "In our tests of r²SCAN on three strongly magnetic metals, the net moment's fall with pressure was within 12% of the measured one in two of them, but three times too small in YFe₂, and in 29 crystals whose d ln m/d ln V was 1 or more, another meta-GGA found no magnetic order in half, and typically differed by a factor of two in the rest."}, "notes": ["The remaining notes are on the crystal's structure and ground state.", "r²SCAN can give a metal moments that are too large, or that the real one lacks, and can choose the wrong order."], "values": {"log_moment_slope_with_log_volume": 2.7, "hydrostatic_bulk_modulus_GPa": 27.5}, "structure": {"cell": {"a": 13.109, "b": 4.024, "c": 9.269, "beta": 96.78}, "sites": [["La", "2a", 0, 0, 0], ["La", "4i", 0.1309, 0, 0.4471], ["La", "4i", 0.2621, 0, 0.8382], ["Mg", "4i", 0.4427, 0, 0.2809]], "relaxed_in": "r²SCAN", "starting_structure": "a calculated one from the Alexandria database"}, "ground_state": {"method": "r²SCAN", "program": "dft", "energy_above_hull_meV_per_atom": 19, "magnetic_order": "antiferromagnetic"}, "notes_on_the_results": {"notes": ["With 2% less and more volume (steps of 0.02 in ln V), and the shape and atoms relaxed, in the same magnetic order, the pressure changes by +0.56 and −0.54 GPa, which is a bulk modulus of 27.5 GPa. Each 1% of volume changes a by 0.43%, b by 0.29% and c by 0.28%, and the angles too.", "The integral of the spin density's size, which is 0.34 μB per atom, changes by −5.76% when squeezed and by +5.02% when stretched, so d ln m/d ln V is 2.70."]}, "run_times": {"this_property": ["r²SCAN relaxation in a fixed cell, 7 runs (14 atoms, 192 k-points, spin-polarised): from 2.2 min (1 step) to 4.8 min (3 steps) on 16 vCPUs (Intel Xeon), summing to 26 min."]}}